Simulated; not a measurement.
{"material": "amorphous SiO₂/largely crystalline HfO₂ with an oxide layer of 75% Sm and 25% Rb", "family": "dipole layers between amorphous silica and largely crystalline hafnia", "design": {"dopant": "Rb", "codopant": "Sm", "share": 75}, "added_cations_1e14_per_cm2": {"Rb": 1.81, "Sm": 5.44}, "method": "Learned potentials made this structure. NEP89 quenched the two films, and PET-MAD relaxed them, and then, with every mass set to 25 u, melted the middle of the stack at 5000 K, held it at 3200 K for 4.5 ps, cooled it to 1400 K in 9 ps and then to 100 K, and relaxed it. r²SCAN in our DFT code at 500 eV (PAW, Γ point, dipole correction) then relaxed it for up to 12 steps, towards 0.12 eV/Å. Atoms tagged 0 stayed where the potentials put them, and those tagged 2 moved as one body. The undoped stacks' and crystalline oxides' values were calculated beforehand in our DFT code, with the same PAW files. A threshold shift is the vacuum step of a blank, which is the same stack with a layer of HfO₂, less this stack's. The learned potential is poor for open 4f shells, so it melted Y in place of Sm, and only the DFT relaxation tells the two apart. There Sm is trivalent, with its 4f electrons held in the core, so their levels are left out of the gap.", "check_against_measurements": "This method missed its check: for six elements, differences between mean shifts were 0.32 V off, where 0.25 was allowed and predicting no change gives 0.44. That supports a large change's direction, and not its size. The other quantities are unchecked. No measured shift was compared for Rb. No measured shift was compared for Sm.", "limits": "There is no silicon channel, gate metal or fixed charge, and the layer was put at the interface by hand. The potentials have no explicit long-range electrostatics. PET-MAD's energies favour large dipoles more than r²SCAN's do, so it probably exaggerates differences between layers. The slab's free faces can set its gap. The melt's height is fixed by an assumed volume for each oxide, which the added thickness mostly repeats.", "note": "This is one small glass. Its step scatters from glass to glass by 0.6 to 1.2 V, depending on the layer, so only the mean of many is a prediction. A state's shares are as our DFT code divides it among the atoms, and another division would give other shares.", "caution": "Some of these results are doubtful; see the notes after them.", "zero_of_the_shifts": "The blank only adds HfO₂ to HfO₂, which should shift nothing, yet its vacuum step lies 0.26 ± 0.05 V from that of the stack with no layer, for an unknown cause. So the zero of these shifts is unsure by about that much, and those from the blank were mostly more negative than the measured ones.", "threshold_shift_of_all_cells_V": {"mean": -0.799, "standard_error": 0.088, "cells": 126, "mean_from_the_stack_with_no_layer": -0.53}, "r2SCAN": {"vacuum_step_hafnia_less_silica_eV": -0.895, "slab_gap_eV": 3.937, "highest_filled_state_shares": {"O": 0.93, "Si": 0.05, "Hf": 0.0, "Rb": 0.02, "Sm": 0.0}, "lowest_empty_state_shares": {"O": 0.39, "Si": 0.0, "Hf": 0.47, "Rb": 0.03, "Sm": 0.11}, "threshold_shift_V": -0.649, "largest_force_left_eV_per_angstrom": 0.059, "dopants": {"Rb": {"effective_coordination_number": 4.19, "oxygen_bond_angstrom": 2.775, "share_of_its_oxygens_on_Si": 1.0, "share_of_its_oxygens_on_Hf": 0.14}, "Sm": {"effective_coordination_number": 5.97, "oxygen_bond_angstrom": 2.329, "share_of_its_oxygens_on_Si": 0.45, "share_of_its_oxygens_on_Hf": 0.66}}, "Si_O_Si_bridges": 41, "oxygens_on_one_Si": 14, "O_O_bonds": 0}, "structure_from_the_learned_potentials": {"cell_angstrom": [10.5, 10.5, 29.0], "elements": "O Si Si Si O O O Si O O O O O O O Si O O Si Si O O Si O O Si O O Si O Si O Si O Si O O O Si O O O O O Si Si O O O Si O O O O Si O O Si O O O O O Si O Si O Si Si Si O O O O O Hf O Hf O O Hf Hf Hf Hf Hf O O O Hf O O O O Hf O Hf O O O O O O O O O O O O O Hf O Hf Hf O Hf Hf O O O O Hf Hf O O O Hf O O Hf O Hf Hf Hf O O O Hf O O O O Hf O O O O Rb Sm O Sm Sm Sm O O Rb O O O Sm O O Sm", "tags": "111010100110101011000100100011101000011111101111011010101000010100111010111121111111212121222221221212221222122122211111211122211122221122122121111111111111111111", "positions_angstrom": [[2.812, 9.818, 11.288], [6.768, 9.513, 10.285], [3.862, 6.492, 13.299], [6.634, 8.382, 7.287], [4.456, 0.228, 13.12], [3.826, 2.789, 8.602], [7.065, 8.185, 11.181], [9.465, 2.589, 8.055], [0.504, 2.255, 7.591], [9.213, 6.947, 10.653], [2.893, 5.847, 12.177], [0.215, 10.23, 7.548], [5.326, 10.067, 10.687], [9.564, 5.928, 5.867], [7.823, 0.234, 10.568], [0.152, 10.073, 5.913], [4.093, 5.519, 14.69], [4.815, 4.208, 10.627], [8.408, 1.641, 5.618], [4.251, 2.934, 7.062], [5.741, 6.997, 7.289], [3.133, 7.76, 14.037], [5.97, 5.375, 7.21], [7.142, 5.053, 6.146], [6.88, 2.75, 10.261], [5.689, 0.572, 5.88], [8.088, 7.968, 6.744], [10.138, 7.206, 8.178], [0.944, 4.335, 14.225], [1.067, 7.598, 16.342], [6.354, 4.27, 10.152], [8.391, 1.663, 7.253], [3.699, 3.091, 10.194], [6.766, 9.087, 8.729], [2.854, 0.858, 5.926], [1.548, 0.157, 5.254], [4.211, 0.313, 5.21], [1.232, 0.703, 9.76], [0.044, 7.228, 9.761], [4.884, 0.085, 15.84], [7.902, 2.069, 16.346], [0.381, 10.265, 12.182], [2.287, 3.769, 10.609], [4.683, 4.481, 6.763], [1.212, 9.987, 10.895], [6.692, 2.684, 15.461], [7.266, 5.271, 11.101], [9.327, 2.27, 9.618], [3.076, 2.492, 6.001], [5.541, 0.203, 14.336], [1.013, 5.99, 10.249], [6.43, 4.784, 8.646], [0.776, 8.609, 10.095], [9.149, 4.119, 7.658], [7.854, 6.824, 11.515], [2.651, 0.53, 7.536], [6.6, 2.692, 18.512], [9.586, 7.378, 6.644], [9.504, 0.503, 5.219], [8.792, 3.213, 5.219], [6.974, 1.133, 5.029], [3.902, 1.744, 11.043], [6.045, 9.573, 6.374], [4.117, 0.211, 11.518], [5.433, 1.809, 6.916], [8.686, 4.574, 6.164], [1.759, 3.032, 14.638], [8.171, 1.827, 10.667], [1.731, 5.08, 11.367], [1.196, 0.878, 8.17], [8.618, 2.31, 12.126], [10.424, 8.464, 5.747], [8.4, 2.728, 20.272], [5.089, 7.393, 16.334], [1.341, 2.642, 20.318], [8.261, 6.754, 18.617], [10.07, 1.325, 22.156], [3.075, 3.935, 19.851], [1.352, 5.108, 19.79], [6.567, 5.534, 18.244], [4.888, 6.771, 18.511], [10.076, 4.044, 19.842], [10.0, 9.431, 19.852], [6.588, 9.466, 19.888], [6.57, 5.104, 23.544], [9.934, 5.576, 17.713], [4.821, 9.056, 23.909], [4.73, 2.744, 20.286], [4.821, 7.688, 22.438], [10.123, 2.794, 18.297], [3.065, 3.854, 21.958], [6.569, 6.572, 22.15], [10.073, 3.854, 21.961], [10.069, 5.103, 23.547], [3.068, 1.325, 22.153], [8.338, 1.571, 18.416], [4.817, 3.807, 23.909], [1.322, 9.053, 23.91], [5.236, 2.909, 16.201], [10.069, 6.573, 22.154], [4.831, 10.458, 19.844], [1.322, 3.806, 23.921], [1.319, 0.996, 23.971], [8.319, 0.999, 23.97], [4.803, 7.926, 20.25], [8.316, 6.251, 23.968], [6.577, 3.852, 21.961], [4.821, 0.997, 23.963], [1.567, 5.555, 15.119], [4.82, 2.438, 22.437], [6.577, 9.101, 21.955], [1.24, 1.389, 18.683], [1.319, 7.688, 22.435], [1.318, 6.249, 23.968], [8.32, 7.69, 22.436], [10.043, 6.328, 15.938], [4.629, 5.233, 19.814], [2.855, 2.877, 18.072], [1.276, 0.007, 20.141], [1.363, 8.04, 20.308], [10.07, 10.35, 23.541], [3.069, 9.402, 19.773], [2.829, 0.256, 18.165], [6.391, 1.607, 14.236], [3.071, 6.574, 22.154], [6.572, 10.353, 23.54], [10.072, 9.102, 21.954], [8.428, 5.249, 19.945], [6.518, 4.102, 19.817], [8.252, 7.966, 20.331], [1.319, 2.44, 22.445], [8.322, 2.442, 22.442], [3.069, 10.349, 23.54], [8.325, 3.808, 23.919], [8.299, 0.074, 20.022], [8.199, 7.142, 16.11], [3.068, 5.102, 23.545], [6.573, 1.324, 22.15], [6.572, 9.445, 14.299], [4.821, 6.25, 23.971], [8.323, 9.056, 23.911], [3.028, 7.09, 15.922], [3.069, 9.101, 21.953], [3.251, 5.632, 17.417], [6.786, 0.103, 18.014], [8.148, 6.478, 13.082], [1.983, 10.42, 14.412], [3.296, 3.856, 16.063], [9.866, 8.036, 18.422], [4.825, 1.365, 18.056], [1.277, 6.867, 18.556], [6.41, 6.271, 14.723], [9.881, 4.565, 14.738], [5.376, 6.714, 12.885], [8.963, 0.185, 13.808], [3.19, 8.045, 18.161], [0.681, 4.585, 12.585], [10.082, 0.289, 18.196], [6.527, 9.106, 16.45], [6.606, 8.046, 18.403], [7.069, 4.101, 14.648], [8.552, 4.225, 12.998]]}, "structure_after_r2SCAN": {"cell_angstrom": [10.5, 10.5, 29.0], "elements": "O Si Si Si O O O Si O O O O O O O Si O O Si Si O O Si O O Si O O Si O Si O Si O Si O O O Si O O O O O Si Si O O O Si O O O O Si O O Si O O O O O Si O Si O Si Si Si O O O O O Hf O Hf O O Hf Hf Hf Hf Hf O O O Hf O O O O Hf O Hf O O O O O O O O O O O O O Hf O Hf Hf O Hf Hf O O O O Hf Hf O O O Hf O O Hf O Hf Hf Hf O O O Hf O O O O Hf O O O O Rb Sm O Sm Sm Sm O O Rb O O O Sm O O Sm", "tags": "111010100110101011000100100011101000011111101111011010101000010100111010111121111111212121222221221212221222122122211111211122211122221122122121111111111111111111", "positions_angstrom": [[2.815, 9.768, 11.043], [6.751, 9.64, 10.24], [3.686, 6.711, 13.107], [6.634, 8.382, 7.287], [4.272, 0.277, 12.975], [3.826, 2.789, 8.602], [7.089, 8.407, 11.228], [9.465, 2.589, 8.055], [0.504, 2.255, 7.591], [9.137, 6.994, 10.632], [2.782, 5.923, 12.032], [0.215, 10.23, 7.548], [5.308, 10.222, 10.572], [9.564, 5.928, 5.867], [7.79, 0.374, 10.458], [0.152, 10.073, 5.913], [3.875, 5.799, 14.534], [4.764, 4.23, 10.604], [8.408, 1.641, 5.618], [4.251, 2.934, 7.062], [5.741, 6.997, 7.289], [2.891, 7.968, 13.779], [5.97, 5.375, 7.21], [7.142, 5.053, 6.146], [7.046, 3.035, 10.622], [5.689, 0.572, 5.88], [8.088, 7.968, 6.744], [10.138, 7.206, 8.178], [0.666, 4.478, 14.06], [0.771, 7.853, 16.02], [6.304, 4.412, 10.188], [8.391, 1.663, 7.253], [3.626, 3.143, 10.163], [6.766, 9.087, 8.729], [2.854, 0.858, 5.926], [1.548, 0.157, 5.254], [4.211, 0.313, 5.21], [1.166, 0.743, 9.756], [-0.031, 7.277, 9.752], [4.742, 0.351, 15.613], [7.564, 2.105, 16.174], [0.48, 10.309, 12.219], [2.21, 3.829, 10.515], [4.683, 4.481, 6.763], [1.195, 10.008, 10.871], [6.413, 2.843, 15.305], [7.063, 5.548, 11.09], [9.317, 2.358, 9.622], [3.076, 2.492, 6.001], [5.407, 0.432, 14.114], [0.942, 6.036, 10.133], [6.43, 4.784, 8.646], [0.653, 8.669, 10.097], [9.149, 4.119, 7.658], [7.801, 7.007, 11.535], [2.651, 0.53, 7.536], [6.367, 3.06, 18.307], [9.586, 7.378, 6.644], [9.504, 0.503, 5.219], [8.792, 3.213, 5.219], [6.974, 1.133, 5.029], [3.762, 1.795, 11.002], [6.045, 9.573, 6.374], [4.028, 0.247, 11.375], [5.433, 1.809, 6.916], [8.686, 4.574, 6.164], [1.43, 3.158, 14.516], [8.26, 1.891, 10.744], [1.619, 5.13, 11.26], [1.196, 0.878, 8.17], [8.827, 2.179, 12.201], [10.424, 8.464, 5.747], [8.082, 3.018, 20.133], [4.811, 7.744, 16.164], [1.014, 2.924, 20.171], [7.977, 7.038, 18.401], [9.749, 1.626, 21.999], [2.758, 4.223, 19.719], [1.034, 5.374, 19.63], [6.258, 5.839, 18.042], [4.585, 7.094, 18.325], [9.769, 4.314, 19.699], [9.695, 9.707, 19.702], [6.284, 9.735, 19.756], [6.249, 5.404, 23.388], [9.645, 5.865, 17.441], [4.5, 9.356, 23.752], [4.444, 3.04, 20.108], [4.5, 7.988, 22.282], [9.799, 3.079, 18.143], [2.745, 4.154, 21.802], [6.249, 6.872, 21.993], [9.752, 4.154, 21.805], [9.748, 5.403, 23.391], [2.747, 1.625, 21.997], [8.041, 1.841, 18.32], [4.496, 4.107, 23.753], [1.002, 9.353, 23.754], [4.968, 3.113, 16.016], [9.748, 6.873, 21.998], [4.504, 10.718, 19.74], [1.001, 4.106, 23.765], [0.998, 1.296, 23.814], [7.999, 1.3, 23.813], [4.488, 8.198, 20.094], [7.995, 6.551, 23.812], [6.256, 4.152, 21.805], [4.5, 1.298, 23.806], [1.308, 5.722, 14.908], [4.499, 2.738, 22.281], [6.256, 9.402, 21.799], [0.919, 1.67, 18.534], [0.998, 7.988, 22.279], [0.998, 6.55, 23.812], [8.0, 7.99, 22.28], [9.768, 6.554, 15.649], [4.298, 5.52, 19.59], [2.515, 3.172, 17.956], [0.964, 0.31, 19.996], [1.038, 8.344, 20.148], [9.749, 10.65, 23.385], [2.748, 9.691, 19.618], [2.483, 0.527, 17.985], [6.128, 1.906, 13.958], [2.751, 6.874, 21.997], [6.251, 10.653, 23.384], [9.751, 9.402, 21.798], [8.142, 5.538, 19.729], [6.213, 4.423, 19.638], [7.955, 8.246, 20.164], [0.998, 2.741, 22.288], [8.001, 2.742, 22.286], [2.748, 10.649, 23.384], [8.004, 4.108, 23.763], [8.008, 0.365, 19.916], [7.963, 7.435, 15.994], [2.748, 5.402, 23.389], [6.252, 1.624, 21.994], [6.504, 9.749, 14.069], [4.501, 6.55, 23.815], [8.002, 9.356, 23.755], [2.781, 7.371, 15.683], [2.748, 9.401, 21.797], [2.963, 5.966, 17.198], [6.485, 0.398, 17.976], [8.083, 6.653, 13.091], [1.93, 10.753, 14.457], [2.99, 4.096, 15.89], [9.543, 8.36, 18.228], [4.528, 1.66, 17.937], [0.987, 7.145, 18.322], [6.198, 6.488, 14.657], [9.616, 4.722, 14.553], [5.203, 6.956, 12.72], [9.057, 0.151, 13.894], [2.915, 8.381, 17.982], [0.519, 4.68, 12.419], [9.765, 0.563, 18.044], [6.442, 9.438, 16.29], [6.311, 8.326, 18.266], [6.854, 4.279, 14.6], [8.226, 4.19, 12.835]]}, "notes_on_the_results": {"known_limit": "Where our DFT code holds a lanthanide's 4f shell in the core, it uses pslibrary's PAW files with an added f projector. That projector was set by agreement with VASP, so a repeat in VASP isn't wholly independent. "}, "run_times": ["melt and quench of 2 cells with the learned potential PET-MAD, 64 runs (162 atoms): 2,104 to 6,999 s each on 4 vCPUs (AMD EPYC, Intel Xeon).", "r²SCAN relaxation in our DFT code, 127 runs (162 atoms): 196 to 1,359 s each on 16 vCPUs (AMD EPYC, Intel Xeon).", "HSE06 single point in our DFT code, 4 runs (162 atoms): 490 to 1,117 s each on 16 vCPUs (AMD EPYC, Intel Xeon)."]}